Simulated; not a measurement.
{"formula": "Ca6P2NCl3", "space_group": "C2/m", "property": "band gap", "method": {"name": "HSE06, without phonons or spin–orbit coupling, but for the values that name the coupling", "program": "dft", "known_error": "In our tests on 150 semiconductors to which it gave 1 to 4 eV, HSE06 missed the measured gap by 0.3 eV on average, and was up to about 1 eV too narrow in ionic ones."}, "notes": ["HSE06's band edges were sought on its k-mesh, at points where the ground state's bands lie at or near their edges, and where its own levels pointed to a narrower gap. So a place that symmetry doesn't fix is usually taken from those bands, and is only rough.", "Coordinates of k are in the reciprocal axes of the conventional cell."], "values": {"band_gap_eV": 2.57, "gap_type": "indirect", "valence_top_at": "near k = (0.68, 0, −0.31)", "conduction_bottom_at": "zone-boundary point k = (0.5, 0.5, −0.5)", "least_direct_gap_eV": 2.69, "least_direct_gap_at": "zone-boundary point k = (0, 1, 0)", "band_gap_with_spin_orbit_eV": 2.57}, "structure": {"cell": {"a": 6.943, "b": 12.075, "c": 7.074, "beta": 108.75}, "sites": [["Ca", "4i", 0.2363, 0, 0.7995], ["Ca", "8j", 0.2168, 0.1501, 0.2028], ["P", "4g", 0, 0.3324, 0], ["N", "2a", 0, 0, 0], ["Cl", "2d", 0, 0.5, 0.5], ["Cl", "4h", 0, 0.1578, 0.5]], "relaxed_in": "r²SCAN", "starting_structure": "a calculated one from the Alexandria database"}, "ground_state": {"method": "r²SCAN", "program": "dft", "energy_above_hull_meV_per_atom": 40, "band_gap_eV": 2.04, "magnetic_order": "none"}, "notes_on_the_results": {"notes": ["Spin–orbit coupling doesn't change the gap in r²SCAN on this structure, and so is taken not to change HSE06's."]}, "run_times": {"this_property": ["HSE06 single point with band energies (12 atoms, 36 k-points, bands at 5 k-points): 21 s on 16 vCPUs (Intel Xeon).", "r²SCAN+SOC single point with band energies (12 atoms, 36 k-points, with a search for the band edges over many further k-points): 17 s on 16 vCPUs (Intel Xeon).", "Together these used 10 vCPU-minutes.", "Of these, the runs added for a study of the band edges with spin–orbit coupling (methods run: r²SCAN+SOC) used 4.5 vCPU-minutes.", "A calculation may also rest on runs that weren't added for it."]}}